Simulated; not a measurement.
{"title": "Solution and diffusion of B in amorphous WN", "host": "amorphous WN", "guest": "B", "method": "Plane-wave PAW DFT in VASP 6.6.1, as means over periodic cells of 100 to 120 atoms that learned potentials quenched. The learned potential PET-MAD-S 1.6 mapped the guest's sites and hops. r²SCAN chose among them, and relaxed the lowest site and the highest saddle. PBEsol and RPBE are single points on those structures, scaled to their own volumes of the host, and may themselves prefer others. The searches, relaxations and vibrations used 400 eV, the k-point (¼, ¼, ¼), Gaussian smearing of 0.15 eV and, for most elements, cheaper PAW files. The final single points used 500 eV, a shifted 2×2×2 mesh and smearing of 0.1 eV, extrapolated to none, with the files B_GW, N_GW_new, W_sv. Atoms were moved without spin. r²SCAN's final run was repeated from starting moments for the glass alone, and for another structure if that or a rough test of its own gained over 0.01 eV. The lower counts, and the other methods have no spin. r²SCAN favours moments, so a few μB in a cell needn't mean that the real glass is magnetic. The potential's own forces on the glass alone were subtracted from it, and we added weak springs against the glass's rearrangements, which it puts too low. Sites and tops were ranked by DFT's single points, less the potential's estimate of their further relaxation, and it also chose the steps of DFT's relaxations. The highest saddle was converged on DFT's forces, has a negative curvature along its mode, and was relaxed to both sides. The energies of the other sites and tops are r²SCAN's single points at structures that the potential relaxed, and so are too high, and can lie over the converged saddle. The chain's neighbours and jumps are all the potential's, and its sample of places is spread evenly over the potential's ranking.", "lab_check": "This sort of case hasn't been checked against measurements. For H in metallic glasses, the same calculation mostly gave barriers that were too high, by 30 to 80%, and too low a D.", "known_errors": "Six cells with H, O or F were repeated in r²SCAN in four ways: on a 3×3×3 mesh, at 600 eV with more exact PAW files, relaxed on the final settings, and in a second program (our DFT code). The activation energy of diffusion moved by at most 0.08 eV or 6%, and the solution energy by at most 0.03 eV or 14% for H, and 0.11 eV or 3% for O and F. The search can err by more. A harder map, from another seed, changed neither energy in three cells with H. In six with O or F it left the solution energy alone, and changed the activation energy by −7 to +3%, or once by −13% through a fall of the glass's own. In three with Cl it moved the solution energy by −0.9 to +0.2 eV (up to 70%), and the activation energy by −8 to +39%. Relaxing four more sites in DFT gave a lower total energy in 2 of 12 cells with O or F, by 8 and 24% of the activation energy, perhaps through falls of the glass's own. No other guest had these tests. They came before a further search, with the guest in each host atom's place, which a cell names if it had it. Between the cells of one glass, the activation energy of diffusion has a standard deviation of about 15%. The solution energy's is 0.06 eV for H in alloys and 0.2 eV in nitrides and carbides (of a typical 0.4 eV), 0.2 to 0.3 eV for N, O and F (about 10%), 0.3 to 0.4 eV for B, C and Cl (35 to 50%), and 0.2, 0.45 and 0.7 eV for He, S and Ar (about 20%). Br's is 0.7 eV, as large as its typical value. A smaller difference between two hosts may be chance.", "the_host": {"cells": "3 periodic cells with no surface, chosen from four or five for a low energy and no strong Bragg peak, though so small a cell can be partly ordered or demixed. Learned potentials quenched them from the melt (NEP89, under 1 GPa, at about 200 and 500 K/ps; PET-MAD-S 1.6 at about 300 K/ps), with springs to keep hot anions from pairing. The learned PET-MAD-S 1.6 annealed each briefly and kept whichever of 360 or more local disturbances, swaps of unlike atoms among them, lowered it, and r²SCAN relaxed it to about zero stress, in our DFT code, which also gave its density and modulus. Such a glass can still settle further, and a deposited film can be more porous, less pure or crystalline.", "atoms_in_a_cell": {"N": 56, "W": 56}, "density_g_cm3": 14.01, "rough_bulk_modulus_GPa": 280.0}, "definitions": "The guest is one added, neutral atom in a cell of fixed size. No atom is taken out, so a slow reaction with the film could end lower. Its solution energy is that of the lowest site found, over the glass and one atom's share of α-rhombohedral B, in the same method. The activation energy of permeation is that of the highest saddle on the lowest chain of hops found that repeats without end, in whichever direction is easiest, from the same zero, and can be negative. That of diffusion is the difference of the two. Both are for a dilute guest that has found the lowest site, with no pores, surfaces or other guests, and none of the three includes vibrations. A chain restores the glass once in each period, so any easier way that leaves it changed, as by trading places with its atoms, is missed. Sites at which the potential shows that the glass has had a fall of its own aren't used. Where DFT still finds that the glass's moves at the site or the saddle lower it without the guest, that energy counts from the lower glass. The guest's own damage can hide such a fall, and none is taken out of the total energies of the chain and the other places. Vibrations are the guest's own, harmonic, with the host held, and at the saddle the two highest count. All three can be real there, since the unstable mode also moves the host. A zero-point term is to be added to its energy. D can be off by several orders of magnitude, and by most when cold. It's the chain's mean squared jump times the quantum harmonic rate from the lowest site over the highest saddle, with no tunnelling, no other sites filled and no other saddles. Its mean over the cells is geometric. A partial volume comes from the rise in pressure and the host's rough bulk modulus, and so does the estimated change at a relaxed volume, which isn't included in any value. Neighbours are at most 15% farther than the nearest atom, or 28% once each distance is divided by the sum of the two covalent radii. atoms_near gives the x, y and z from the guest, in Å, of the atoms within 3.4 Å. Charges are Bader's.", "means_over_the_cells": {"solution_energy_eV": {"r²SCAN": -1.13, "PBEsol": -1.19, "RPBE": -1.01}, "activation_energy_of_permeation_eV": {"r²SCAN": 2.14, "PBEsol": 1.88, "RPBE": 1.98}, "activation_energy_of_diffusion_eV": {"r²SCAN": 3.28, "PBEsol": 3.07, "RPBE": 2.99}, "zero-point_terms_eV": {"r²SCAN": {"activation_energy_of_diffusion": -0.04}}, "log10_of_D_in_m²_per_s": {"25 °C": {"r²SCAN": -61.7, "PBEsol": -58.2, "RPBE": -56.9, "spread": 4.8}, "100 °C": {"r²SCAN": -50.6, "PBEsol": -47.8, "RPBE": -46.8, "spread": 3.9}, "400 °C": {"r²SCAN": -31.0, "PBEsol": -29.4, "RPBE": -28.8, "spread": 2.1}}}, "methods_agree_on_the_sign_of": {"solution_energy": true, "activation_energy_of_permeation": true}, "methods'_spread_as_a_%_of_the_activation_energy_of_diffusion": 9, "by_cell": {"cell 1": {"search": "On the potential, 220 starts, 100 shakes of the lower sites and 802 rough paths gave sites at 139 places over 1 Å apart, and 35 saddles. No saddles were found to join 13 of the paths that were refined, which count by their highest points. Of its 237 minima, 18 weren't used, as the glass there had made a move that, on the potential, also lowers it without the guest. In its further search for the lowest site, 1527 starts had the guest in a host atom's place, and that atom in a hole beside it.", "solution_energy_eV": {"r²SCAN": -0.35, "PBEsol": -0.22, "RPBE": -0.29}, "activation_energy_of_permeation_eV": {"r²SCAN": 2.41, "PBEsol": 2.12, "RPBE": 2.25}, "activation_energy_of_diffusion_eV": {"r²SCAN": 2.76, "PBEsol": 2.34, "RPBE": 2.55}, "r²SCAN": {"lowest_site": {"neighbours_Å": "W 2.05, W 2.13, W 2.29, W 2.30, W 2.38, W 2.52", "charge_e": -0.98, "cell's_moment_μB": {"with_the_guest": 0.0, "glass_alone": 0.0}, "wavenumbers_per_cm": "346, 602, 846", "partial_volume_Å³": 5.7, "estimated_change_at_a_relaxed_volume_eV": -0.09, "host's_largest_move_Å": "N 2.39", "without_the_guest": "the glass relaxes to another state, at +0.42 eV on the searches' settings", "atoms_near": "W -0.76 -1.50 1.18; W 0.27 1.42 -1.56; W -0.59 1.90 1.15; W 1.61 -1.28 -1.02; W -0.98 -1.14 -1.85; W -2.47 0.50 -0.17; W 2.31 1.13 0.71; N 1.08 2.53 0.10; N 0.70 -0.28 -2.73; N 0.74 1.37 2.51; N -2.79 -1.24 1.04; N 0.68 -1.64 2.69; N 3.22 0.34 -0.83"}, "highest_saddle": {"neighbours_Å": "N 1.48, N 1.50, W 2.14, W 2.31, W 2.60", "charge_e": 1.43, "cell's_moment_μB": {"with_the_guest": 0.0, "glass_alone": 0.0}, "wavenumbers_per_cm": "206i, 614, 936", "partial_volume_Å³": 5.9, "estimated_change_at_a_relaxed_volume_eV": -0.09, "host's_largest_move_Å": "N 0.29", "without_the_guest": "the glass relaxes back", "atoms_near": "N 0.17 0.82 -1.21; N 0.25 0.56 1.37; N 1.49 -1.32 -0.22; W 0.19 -1.63 1.37; W -0.61 2.22 0.21; W 2.31 0.30 -1.16; W -1.60 -0.04 2.43; N -2.45 -0.12 -1.57; N -0.47 -1.97 -2.39; W -2.89 1.26 -0.10; W -1.46 1.48 -2.47; W 0.78 -2.86 -1.33; N -0.73 -3.16 0.35; N -2.03 2.00 1.78"}, "total_energies_over_the_lowest_site's_on_the_searches'_settings_eV": {"an_even_sample_of_the_places": [["2 N, 2 W", 1.14], ["3 N, 3 W", 1.53], ["1 N, 5 W", 1.21], ["3 N, 3 W", 1.66], ["1 N, 6 W", 2.29], ["2 N, 5 W", 2.58], ["2 N, 5 W", 3.4], ["2 N, 4 W", 3.22], ["2 N, 4 W", 3.58], ["2 N, 3 W", 4.26]], "one_period_of_the_chain": [{"from": "3 N, 3 W", "site_eV": 2.39, "jump_Å": 1.0, "through": "2 N, 3 W", "converged_saddle_eV": 2.72}, {"from": "2 N, 4 W", "site_eV": 2.77, "jump_Å": 1.0, "through": "1 N, 4 W", "top_eV": 2.91}, {"from": "2 N, 4 W", "site_eV": 2.26, "jump_Å": 1.0, "through": "2 N, 5 W", "top_eV": 2.32}, {"from": "3 N, 3 W", "site_eV": 1.12, "jump_Å": 2.4, "through": "2 N, 4 W", "rough_path's_top_eV": 1.93}, {"from": "3 N, 4 W", "site_eV": 1.46, "jump_Å": 1.1, "through": "2 N, 4 W", "top_eV": 2.12}, {"from": "3 N, 5 W", "site_eV": 1.23, "jump_Å": 0.9, "through": "2 N, 3 W", "top_eV": 1.46}, {"from": "2 N, 2 W", "site_eV": 1.14, "jump_Å": 0.9, "saddle": "none on the potential"}, {"from": "2 N, 5 W", "site_eV": 1.47, "jump_Å": 0.9, "through": "2 N, 2 W", "top_eV": 1.85}, {"from": "3 N, 2 W", "site_eV": 1.69, "jump_Å": 1.1, "through": "2 N, 4 W", "top_eV": 2.65}, {"from": "2 N, 3 W", "site_eV": 2.36, "jump_Å": 0.5, "through": "2 N, 3 W", "top_eV": 2.49}, {"from": "2 N, 4 W", "site_eV": 2.67, "jump_Å": 0.6, "through": "1 N, 3 W", "top_eV": 2.53}, {"from": "1 N, 4 W", "site_eV": 2.06, "jump_Å": 0.5, "through": "1 N, 3 W", "top_eV": 2.81}, {"from": "1 N, 3 W", "site_eV": 2.08, "jump_Å": 1.6, "through": "1 N, 1 W", "top_eV": 2.16}, {"from": "1 N, 3 W", "site_eV": 2.05, "jump_Å": 1.8, "through": "1 N, 2 W", "rough_path's_top_eV": 2.66}, {"from": "2 N, 3 W", "site_eV": 2.46, "jump_Å": 2.6, "through": "2 N, 3 W", "rough_path's_top_eV": 2.66}, {"from": "1 N, 6 W", "site_eV": 1.49, "jump_Å": 2.6, "through": "1 N, 5 W", "top_eV": 2.71}, {"from": "1 N, 6 W", "site_eV": 1.58, "jump_Å": 1.7, "through": "2 N, 2 W", "top_eV": 2.82}]}}}, "cell 2": {"search": "On the potential, 220 starts, 100 shakes of the lower sites and 853 rough paths gave sites at 149 places over 1 Å apart, and 78 saddles. No saddles were found to join 16 of the paths that were refined, which count by their highest points. Of its 265 minima, 1 wasn't used, as the glass there had made a move that, on the potential, also lowers it without the guest. In its further search for the lowest site, 1506 starts had the guest in a host atom's place, and that atom in a hole beside it.", "solution_energy_eV": {"r²SCAN": -1.61, "PBEsol": -1.59, "RPBE": -1.34}, "activation_energy_of_permeation_eV": {"r²SCAN": 2.04, "PBEsol": 1.74, "RPBE": 1.88}, "activation_energy_of_diffusion_eV": {"r²SCAN": 3.65, "PBEsol": 3.32, "RPBE": 3.22}, "r²SCAN": {"lowest_site": {"neighbours_Å": "N 1.45, N 1.47, W 2.34, W 2.35, W 2.35, W 2.68, W 2.71", "charge_e": 1.05, "cell's_moment_μB": {"with_the_guest": 0.0, "glass_alone": 0.0}, "wavenumbers_per_cm": "440, 665, 971", "partial_volume_Å³": 0.7, "estimated_change_at_a_relaxed_volume_eV": -0.01, "host's_largest_move_Å": "W 2.30", "without_the_guest": "the glass relaxes to another state, at -0.00 eV on the searches' settings", "atoms_near": "N -0.23 -1.25 -0.71; N -1.12 0.87 0.40; W 1.06 -0.26 -2.06; W 0.10 0.94 2.15; W 2.25 0.09 0.68; W 1.06 2.45 -0.25; W 1.39 -2.32 -0.09; N -0.79 0.50 -2.69; W -2.96 0.21 1.08; N -2.83 -1.52 0.17; N 2.09 -1.75 1.82; N -0.26 -3.17 0.88; W -1.55 -2.85 -0.63; N 0.43 2.92 1.63; W -1.69 2.71 1.13"}, "highest_saddle": {"neighbours_Å": "N 1.43, W 2.11, W 2.43, W 2.55, W 2.59, W 2.69", "charge_e": 0.74, "cell's_moment_μB": {"with_the_guest": 0.0, "glass_alone": 0.0}, "wavenumbers_per_cm": "238i, 434, 873", "partial_volume_Å³": 5.6, "estimated_change_at_a_relaxed_volume_eV": -0.09, "host's_largest_move_Å": "W 0.32", "without_the_guest": "the glass relaxes back", "atoms_near": "N 1.43 0.04 0.02; N -0.64 1.61 1.04; W -1.22 -0.47 1.66; N -0.01 -2.05 -1.04; W -1.87 -0.97 -1.20; W -1.96 1.53 -0.55; W 1.01 2.37 -0.30; N -0.26 1.86 -1.90; W 1.77 -1.27 -1.58; W 1.69 -1.45 1.55; N 0.51 -0.45 2.76; W -0.89 -2.91 0.55; N 1.99 0.44 -2.56"}, "total_energies_over_the_lowest_site's_on_the_searches'_settings_eV": {"an_even_sample_of_the_places": [["3 N, 2 W", 2.0], ["1 N, 5 W", 2.46], ["1 N, 4 W", 2.71], ["3 N, 4 W", 2.94], ["3 N, 4 W", 2.88], ["3 N, 6 W", 3.65], ["2 N, 2 W", 3.58], ["2 N, 3 W", 3.76], ["1 N, 3 W", 4.89], ["1 N, 5 W", 5.45]], "one_period_of_the_chain": [{"from": "2 N, 3 W", "site_eV": 3.72, "jump_Å": 1.2, "through": "1 N, 4 W", "converged_saddle_eV": 3.68}, {"from": "2 N, 5 W", "site_eV": 2.68, "jump_Å": 1.4, "through": "1 N, 5 W", "converged_saddle_eV": 3.67}, {"from": "2 N, 6 W", "site_eV": 3.57, "jump_Å": 0.5, "through": "1 N, 6 W", "top_eV": 3.77}, {"from": "1 N, 5 W", "site_eV": 3.58, "jump_Å": 1.1, "through": "1 N, 5 W", "converged_saddle_eV": 3.52}, {"from": "2 N, 5 W", "site_eV": 3.35, "jump_Å": 1.0, "through": "2 N, 3 W", "top_eV": 3.64}, {"from": "3 N, 3 W", "site_eV": 3.1, "jump_Å": 1.0, "through": "2 N, 3 W", "top_eV": 3.42}, {"from": "2 N, 4 W", "site_eV": 3.22, "jump_Å": 1.3, "through": "1 N, 5 W", "top_eV": 3.11}, {"from": "1 N, 4 W", "site_eV": 2.04, "jump_Å": 0.6, "through": "1 N, 4 W", "top_eV": 2.25}, {"from": "2 N, 3 W", "site_eV": 1.77, "jump_Å": 1.2, "through": "2 N, 4 W", "top_eV": 2.31}, {"from": "3 N, 3 W", "site_eV": 2.19, "jump_Å": 1.1, "through": "2 N, 4 W", "top_eV": 2.17}, {"from": "3 N, 2 W", "site_eV": 1.92, "jump_Å": 2.8, "through": "1 N, 3 W", "rough_path's_top_eV": 3.25}, {"from": "2 N, 3 W", "site_eV": 2.39, "jump_Å": 2.4, "through": "2 N, 4 W", "rough_path's_top_eV": 3.22}, {"from": "2 N, 1 W", "site_eV": 2.92, "jump_Å": 1.7, "through": "1 N, 1 W", "rough_path's_top_eV": 3.89}, {"from": "3 N, 4 W", "site_eV": 3.33, "jump_Å": 2.4, "through": "2 N, 3 W", "converged_saddle_eV": 3.59}, {"from": "3 N, 3 W", "site_eV": 3.39, "jump_Å": 0.0, "through": "3 N, 3 W", "top_eV": 3.55}, {"from": "3 N, 3 W", "site_eV": 3.55, "jump_Å": 0.7, "through": "2 N, 2 W", "top_eV": 4.09}, {"from": "2 N, 2 W", "site_eV": 3.87, "jump_Å": 0.7, "through": "2 N, 3 W", "top_eV": 3.86}, {"from": "2 N, 3 W", "site_eV": 2.88, "jump_Å": 0.9, "through": "2 N, 4 W", "top_eV": 3.18}, {"from": "3 N, 4 W", "site_eV": 2.89, "jump_Å": 0.4, "through": "2 N, 4 W", "top_eV": 3.24}, {"from": "2 N, 4 W", "site_eV": 3.15, "jump_Å": 0.8, "through": "2 N, 4 W", "top_eV": 3.19}, {"from": "3 N, 4 W", "site_eV": 2.88, "jump_Å": 1.4, "through": "2 N, 3 W", "top_eV": 3.63}]}}}, "cell 3": {"search": "On the potential, 220 starts, 100 shakes of the lower sites and 847 rough paths gave sites at 140 places over 1 Å apart, and 83 saddles. No saddles were found to join 29 of the paths that were refined, which count by their highest points. In its further search for the lowest site, 1472 starts had the guest in a host atom's place, and that atom in a hole beside it.", "solution_energy_eV": {"r²SCAN": -1.44, "PBEsol": -1.76, "RPBE": -1.39}, "activation_energy_of_permeation_eV": {"r²SCAN": 1.98, "PBEsol": 1.78, "RPBE": 1.81}, "activation_energy_of_diffusion_eV": {"r²SCAN": 3.42, "PBEsol": 3.55, "RPBE": 3.21}, "r²SCAN": {"lowest_site": {"neighbours_Å": "N 1.45, N 1.47, N 1.48, W 2.50, W 2.69, W 2.82, W 2.92", "charge_e": 2.2, "cell's_moment_μB": {"with_the_guest": 0.0, "glass_alone": 0.0}, "wavenumbers_per_cm": "470, 901, 995", "partial_volume_Å³": 0.1, "estimated_change_at_a_relaxed_volume_eV": 0.0, "host's_largest_move_Å": "W 2.17", "without_the_guest": "the glass relaxes to another state, at -0.06 eV on the searches' settings", "atoms_near": "N -1.25 0.04 0.74; N 0.58 1.01 -0.89; N 0.90 -1.13 0.29; W -0.15 -1.07 2.26; N 1.09 0.47 2.29; N -1.36 -0.64 -2.19; W -2.16 -1.54 -0.48; W 0.17 -2.14 -1.82; N -1.89 1.94 -0.85; W 0.40 0.45 -2.85; N -1.22 -2.54 1.11; W -0.16 2.88 -1.05; W 2.64 -0.70 1.44; N 0.33 2.98 0.94; W 2.57 1.41 -1.32; W -3.14 0.98 0.61"}, "highest_saddle": {"neighbours_Å": "N 1.46, W 2.07, W 2.15, W 2.39", "charge_e": 0.62, "cell's_moment_μB": {"with_the_guest": 0.0, "glass_alone": 0.0}, "wavenumbers_per_cm": "130i, 612, 897", "partial_volume_Å³": 6.9, "estimated_change_at_a_relaxed_volume_eV": -0.11, "host's_largest_move_Å": "W 0.58", "without_the_guest": "the glass relaxes back", "atoms_near": "N 0.36 -0.16 -1.41; N -1.56 0.94 -0.18; W 0.36 1.96 -0.58; W 0.75 -1.65 1.15; W -1.88 -0.62 1.35; W 2.50 0.60 0.85; W 0.21 1.10 2.54; N 0.27 -2.73 -0.54; W 1.70 -1.81 -1.66; W -0.67 -0.80 -2.96; N -0.94 -2.15 2.24; W -2.72 -1.26 -1.24; N 2.57 -1.19 1.81"}, "total_energies_over_the_lowest_site's_on_the_searches'_settings_eV": {"an_even_sample_of_the_places": [["1 N, 5 W", 1.9], ["1 N, 5 W", 2.52], ["1 N, 5 W", 3.61], ["2 N, 4 W", 2.67], ["1 N, 5 W", 3.16], ["3 N, 5 W", 3.47], ["2 N, 3 W", 3.43], ["1 N, 5 W", 4.13], ["2 N, 5 W", 4.01], ["2 N, 4 W", 5.18]], "one_period_of_the_chain": [{"from": "2 N, 5 W", "site_eV": 2.08, "jump_Å": 1.7, "through": "1 N, 4 W", "converged_saddle_eV": 3.35}, {"from": "1 N, 5 W", "site_eV": 3.43, "jump_Å": 1.7, "through": "1 N, 5 W", "converged_saddle_eV": 3.35}, {"from": "2 N, 5 W", "site_eV": 2.99, "jump_Å": 1.0, "through": "1 N, 5 W", "converged_saddle_eV": 3.02}, {"from": "2 N, 3 W", "site_eV": 3.34, "jump_Å": 0.2, "through": "2 N, 3 W", "top_eV": 3.29}, {"from": "2 N, 3 W", "site_eV": 3.3, "jump_Å": 1.7, "through": "1 N, 3 W", "top_eV": 3.48}, {"from": "2 N, 4 W", "site_eV": 1.98, "jump_Å": 0.1, "through": "2 N, 3 W", "top_eV": 2.32}, {"from": "2 N, 3 W", "site_eV": 2.24, "jump_Å": 1.1, "through": "2 N, 3 W", "top_eV": 2.66}, {"from": "2 N, 5 W", "site_eV": 2.03, "jump_Å": 1.7, "through": "1 N, 3 W", "top_eV": 3.38}, {"from": "2 N, 5 W", "site_eV": 3.16, "jump_Å": 1.0, "through": "2 N, 3 W", "top_eV": 3.39}, {"from": "2 N, 3 W", "site_eV": 3.06, "jump_Å": 1.8, "through": "1 N, 4 W", "rough_path's_top_eV": 3.73}, {"from": "1 N, 5 W", "site_eV": 4.01, "jump_Å": 0.5, "through": "1 N, 4 W", "top_eV": 3.77}, {"from": "1 N, 4 W", "site_eV": 3.46, "jump_Å": 1.3, "through": "1 N, 4 W", "top_eV": 3.69}, {"from": "2 N, 6 W", "site_eV": 3.04, "jump_Å": 0.3, "through": "2 N, 5 W", "top_eV": 3.45}, {"from": "2 N, 4 W", "site_eV": 3.53, "jump_Å": 0.4, "through": "2 N, 4 W", "top_eV": 3.46}, {"from": "2 N, 5 W", "site_eV": 3.42, "jump_Å": 0.2, "through": "2 N, 5 W", "converged_saddle_eV": 3.31}, {"from": "2 N, 5 W", "site_eV": 3.68, "jump_Å": 0.7, "through": "2 N, 5 W", "top_eV": 3.64}, {"from": "3 N, 4 W", "site_eV": 2.96, "jump_Å": 2.4, "through": "2 N, 4 W", "rough_path's_top_eV": 2.68}, {"from": "2 N, 3 W", "site_eV": 2.22, "jump_Å": 1.7, "through": "2 N, 4 W", "rough_path's_top_eV": 2.67}, {"from": "2 N, 4 W", "site_eV": 2.57, "jump_Å": 0.6, "through": "2 N, 5 W", "top_eV": 2.67}, {"from": "3 N, 5 W", "site_eV": 2.54, "jump_Å": 0.0, "through": "3 N, 5 W", "top_eV": 2.23}, {"from": "3 N, 5 W", "site_eV": 1.9, "jump_Å": 2.8, "through": "2 N, 5 W", "rough_path's_top_eV": 2.72}, {"from": "1 N, 5 W", "site_eV": 1.9, "jump_Å": 0.8, "through": "1 N, 6 W", "top_eV": 2.51}, {"from": "2 N, 5 W", "site_eV": 2.37, "jump_Å": 0.1, "through": "2 N, 5 W", "top_eV": 2.71}]}}}}, "doubts": ["Some of these results are doubtful; see the notes after them."], "notes_on_the_results": {"doubts": ["In cell 1, at the lowest site one of the host's N atoms has moved 2.4 Å, to another place. The search can miss lower sites of that sort, and the way to this one wasn't calculated.", "In cell 2, at the lowest site one of the host's W atoms has moved 2.3 Å, to another place. The search can miss lower sites of that sort, and the way to this one wasn't calculated.", "In cell 2, DFT didn't join one of the chain's converged saddles to both sites of its hop, so that hop may have a higher one.", "In cell 3, at the lowest site one of the host's W atoms has moved 2.2 Å, to another place. The search can miss lower sites of that sort, and the way to this one wasn't calculated."]}, "run_times": ["r²SCAN relaxation of the glass alone, in VASP, 3 runs (112 atoms): 416 to 536 s each on 16 vCPUs (AMD EPYC, Intel Xeon).", "a map of the guest's sites and hops on the learned potential PET-MAD-S 1.6, 3 runs (113 atoms): 6,575 to 9,661 s each on 32 vCPUs (Intel Xeon).", "r²SCAN single points, relaxations and vibrations at the guest's sites, in VASP, 6 runs (113 atoms): 547 to 2,213 s each on 32 vCPUs (AMD EPYC, Intel Xeon).", "final r²SCAN single point without spin, in VASP, 13 runs (112 to 113 atoms): 655 to 1,559 s each on 32 vCPUs (AMD EPYC, Intel Xeon).", "final r²SCAN single point with spin, in VASP, 3 runs (112 atoms): 1,333 to 1,586 s each on 32 vCPUs (AMD EPYC, Intel Xeon).", "r²SCAN single points with and without spin, in VASP, 10 runs (112 to 113 atoms): 373 to 1,026 s each on 16 vCPUs (AMD EPYC, Intel Xeon).", "final PBEsol single point without spin, in VASP, 13 runs (112 to 113 atoms): 290 to 572 s each on 32 vCPUs (AMD EPYC, Intel Xeon).", "final RPBE single point without spin, in VASP, 13 runs (112 to 113 atoms): 322 to 688 s each on 32 vCPUs (AMD EPYC, Intel Xeon).", "r²SCAN relaxation of the glass with its guest taken out, in VASP, 9 runs (112 atoms): 615 to 2,125 s each on 16 vCPUs (AMD EPYC, Intel Xeon).", "r²SCAN single points, saddles and vibrations along the guest's chains of hops, in VASP, 3 runs (113 atoms): 3,995 to 19,081 s each on 32 vCPUs (AMD EPYC, Intel Xeon).", "the guest in the host's atoms' places, on the learned potential PET-MAD-S 1.6, 3 runs (113 atoms): 3,137 to 4,170 s each on 32 vCPUs (AMD EPYC, Intel Xeon).", "r²SCAN single points of the guest's gas or crystal, in VASP (12 atoms): 258 s on 16 vCPUs (AMD EPYC).", "PBEsol single points of the guest's gas or crystal, in VASP (12 atoms): 180 s on 16 vCPUs (AMD EPYC).", "RPBE single points of the guest's gas or crystal, in VASP (12 atoms): 163 s on 16 vCPUs (AMD EPYC)."]}